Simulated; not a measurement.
{"formula": "SnS2", "space_group": "P-3m1", "property": "the gap, split-off energies, and Rashba and valley splittings of an insulator", "method": {"name": "a study of the band edges with spin–orbit coupling, starting from the crystal as relaxed in r²SCAN+rVV10", "program": "dft", "settings": {"functional": "r2SCAN"}, "run_in": "r²SCAN with spin–orbit coupling", "as_run": ["The DFT code calculated the crystal again in r²SCAN with spin–orbit coupling, self-consistently and with no atom moved."], "in_general": "The DFT code finds the band edges self-consistently with spin–orbit coupling, on the ground state's structure. A Rashba or other linear coefficient is half the slope at which the spins' branches part, from where time reversal joins them. In r²SCAN, split-off energies lie typically 5% under the measurements in Carrier and Wei (arXiv:cond-mat/0403409). One giant Rashba splitting matches Sakano's photoemission (arXiv:1205.3005). The gaps are too narrow. The DFT code gives the levels and spins. Our own scripts take their differences and slopes, and take the crystal field out of a split-off energy by Hopfield's model."}, "notes": ["The DFT code calculated the crystal again in r²SCAN with spin–orbit coupling, self-consistently and with no atom moved.", "The crystal has an inversion, which with time reversal keeps every level twofold, so no band's spins are split."], "values": {"band_gap_with_spin–orbit_coupling_in_r²SCAN_in_eV": 1.75, "split-off_energy_of_the_valence_edge_in_r²SCAN_in_eV": null, "spin_splitting_at_the_valence_edge_in_r²SCAN_in_meV": 0, "linear_coefficient_of_the_valence_edge's_spin_splitting_in_r²SCAN_in_eV_Å": 0, "share_of_Rashba's_pattern_in_the_valence_edge's_spins_in_r²SCAN_in_%": 0, "share_of_the_valence_edge's_spins_on_one_axis_in_r²SCAN_in_%": null, "overall_share_of_the_valence_edge's_spins_on_one_axis_in_r²SCAN_in_%": null, "split-off_energy_of_the_conduction_edge_in_r²SCAN_in_eV": null, "spin_splitting_at_the_conduction_edge_in_r²SCAN_in_meV": 0, "linear_coefficient_of_the_conduction_edge's_spin_splitting_in_r²SCAN_in_eV_Å": 0, "share_of_Rashba's_pattern_in_the_conduction_edge's_spins_in_r²SCAN_in_%": 0, "share_of_the_conduction_edge's_spins_on_one_axis_in_r²SCAN_in_%": null, "overall_share_of_the_conduction_edge's_spins_on_one_axis_in_r²SCAN_in_%": null, "valley_splitting_of_the_valence_edge_in_r²SCAN_in_meV": 0}, "structure": {"cell": {"a": 3.661, "c": 5.965}, "sites": [["Sn", "1a", 0, 0, 0], ["S", "2d", "1/3", "2/3", 0.2455]], "relaxed_in": "r²SCAN+rVV10", "starting_structure": "a measured one from the Crystallography Open Database"}, "notes_on_the_results": {"notes": ["Band gap with the coupling: 1.75 eV, indirect, from a point near k = (0.07, 0.07, 0) to a point near k = (0, 0.46, 0.32), against 1.75 eV without it. Here k is in the reciprocal axes of the conventional cell.", "Without the coupling, neither edge is a threefold level that lies clear of the other bands, so no split-off energy is given."]}, "run_times": {"this_calculation": ["r²SCAN single point, 2 runs (3 atoms): 1 s (196 k-points) and 3 s (700 k-points) on 4 vCPUs (Intel Xeon 6975P-C).", "r²SCAN single point with band energies, 3 runs (3 atoms, 196 k-points): from 2 s (bands at 32 k-points) to 3 s (bands at 127 k-points) on 4 vCPUs, summing to 7 s.", "r²SCAN+SOC single point with band energies (3 atoms, 196 k-points, with a search for the band edges over many further k-points): 23 s on 4 vCPUs (Intel Xeon).", "Together these used 2.3 vCPU-minutes."]}}